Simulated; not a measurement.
{"formula": "BaBiO(BO3)", "space_group": "Pnma", "property": "vacancy", "of": {"defect": "B vacancy", "charge": 0}, "method": {"name": "r²SCAN supercell, relaxed in a fixed cell", "program": "dft", "known_error": "In 25 pure metals the vacancy's energy was 0.3 eV from the measured one on average and up to 1.1 eV off, and five vacancies other than O's in compounds with a gap were 0.2 to 1.1 eV too low; no alloy or metallic compound was checked, and of magnetic compounds only two oxides, whose O vacancies were 0.3 and 0.9 eV too high."}, "notes": ["It is in a supercell of 84 atoms that repeats every 10.1 Å.", "In the compound the chemical potential of B is at most its element's, and wherever it is lower, the vacancy costs less by as much.", "Only the neutral defect was calculated, though in a crystal with a gap a charged one may cost less.", "The values leave out spin–orbit coupling.", "The remaining notes are on the crystal's structure and ground state.", "With spin–orbit coupling a gap in r²SCAN is usually too narrow, so it needn't be nearer the real one than the gap without."], "caution": "Some of these results are doubtful; see the notes after them.", "structure": {"cell": {"a": 8.648, "b": 5.15, "c": 9.715}, "sites": [["Ba", "4c", 0.0069, 0.25, 0.184], ["Bi", "4c", 0.1936, 0.25, 0.562], ["B", "4c", 0.2987, 0.25, 0.9429], ["O", "4c", 0.311, 0.25, 0.0853], ["O", "4c", 0.4241, 0.25, 0.5839], ["O", "8d", 0.2066, 0.5141, 0.3771]], "relaxed_in": "r²SCAN", "starting_structure": "a calculated one from the Materials Project"}, "values": {"formation_energy_with_its_atom_put_in_its_element_eV": 8.98, "the_same_with_no_atom_moved_eV": 10.86, "element_as": "α-rhombohedral B (space group R-3m)", "change_of_net_moment_muB": 1.0}, "ground_state": {"method": "r²SCAN", "program": "dft", "energy_above_hull_meV_per_atom": 0, "magnetic_order": "none"}, "notes_on_the_results": {"notes": ["Relaxing moves the nearest atoms: 3 O by between 0.22 Å inwards and 0.24 Å outwards. That counts only the distance from the site, and the whole move is up to 1.04 Å. The distances that shorten by 0.4 Å or more, to under 3.6 Å, are 1 O–O from 2.43 to 1.31 Å, 1 Bi–O from 3.41 to 2.77 Å, 1 Bi–O from 3.41 to 3.00 Å, 1 Bi–O from 4.19 to 3.29 Å and 1 O–O from 3.30 to 2.86 Å.", "The crystal's gap in r²SCAN is 4.16 eV, and the vacancy leaves 1.0 electrons in it, about 0.5 eV above the valence band, and 1.0 empty states in it, about 1.6 eV above the valence band, and 2.0 empty states in it, about 3.6 eV above the valence band. Further empty levels lie down to about 0.1 eV under the conduction band, and further filled levels lie up to about 0.2 eV above the valence band.", "Many real oxides, nitrides and halides trap a hole on one or two anions beside a cation's vacancy, and a functional without exact exchange tends to spread it. So such a vacancy's empty levels may lie much deeper in the gap, and nothing here shows that it is a shallow acceptor.", "A learned potential (PET-OMat) gave DFT its first guess. It also pushed the atoms around this vacancy to look for other minima, and the lowest that it reached in that way led DFT to a higher form. Four further starting structures for DFT had a new bond between two of the vacancy's anions, or one anion moved into the empty site. Those gave no clearly lower form. Also relaxed: the same site from a pushed guess, 0.24 eV higher (its largest move is O's 1.03 Å, its shortest new contact is O–O at 1.33 Å and its highest filled level lies about 0.8 eV above the valence band).", "The remaining notes are on the crystal's structure and ground state.", "Without spin–orbit coupling, a wide gap in r²SCAN of an oxide of Bi is typically within about 10% of the measured edge of absorption."]}, "run_times": {"this_property": ["The learned potential PET-OMat, relaxations of a supercell with a vacancy (83 atoms, 1 defect position): 3.0 min on 16 vCPUs (AMD EPYC).", "r²SCAN relaxation in a fixed cell, 15 runs (6 k-points): from 44 s (84 atoms, 7 steps) to 2.5 min (83 atoms, spin-polarised, 14 steps) on 16 vCPUs (AMD EPYC), summing to 25 min.", "r²SCAN single point, 17 runs: from 14 s (28 atoms, 36 k-points) to 72 s (83 atoms, 12 k-points, spin-polarised) on 16 vCPUs (AMD EPYC), summing to 13 min.", "r²SCAN single point (28 atoms, 18 k-points): 30 s on 4 vCPUs (AMD EPYC).", "Together these used 11 vCPU-hours.", "Its runs, timed or not, include those on the perfect crystal, but not any shared ones behind its element's energy."]}}